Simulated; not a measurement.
{"property": "XPS core-level shifts at a defect", "host": "zinc-blende CdTe", "formula": "CdTe", "space_group": "F-43m", "defect": "Ta on a site of Cd", "symbol": "Ta_Cd(+3)", "charge": 3, "series": ["Core-level shifts of the host's atoms around a guest on a site of Cd in zinc-blende CdTe"], "method": "Every value is calculated by DFT, and not measured, in the plane-wave PAW program VASP 6.6.1. The cell has 216 sites, on a lattice from r²SCAN in our DFT code, with one mean-value k-point, a cutoff of 320 eV and the PAW files Cd, Ta_pv and Te_GW. The start is the lowest state of this charge in an earlier search of many sites, shapes and spins, in r²SCAN and HSE06. Its relaxation is in the meta-GGA r²SCAN, as a closed shell. That state's bonds, charges and core levels are used to choose at most three atoms, within 5.5 Å of the defect. On that structure, r²SCAN, the screened hybrid HSE06 and the GGA PBEsol give each one's binding energy as the difference of two total energies (ΔSCF), without and with a whole core hole. Its electron leaves the cell, the valence electrons relax, and the atoms and the other core electrons are held. The hole has no spin, and there is no spin–orbit coupling. Such an energy holds a constant of the PAW file, so only its shift is given, from a reference in the same supercell. Our own code aligns each cell with the perfect one by its far atoms' core levels, and takes out the potential of a charged defect's images, as Kumagai and Oba's point charges (Phys. Rev. B 89, 195205) in the crystal's calculated static permittivity. Bader charges are from critic2, with the smooth valence density summed in the whole density's basins, so they can differ from all-electron ones. The warm-ups start from neutral atoms' density, which in a charged cell draws a harmless warning from VASP's mixer (BRMIX).", "definitions": "A positive shift is to a higher binding energy. It's that between two peaks of one sample, with one Fermi level, in the limit of few defects. A defect that moves the Fermi level also moves all the peaks together, which isn't counted. A charged defect's own potential is counted, with no screening by free carriers or by a nearby defect of the other sign. The initial-state part is from the Kohn–Sham core level in the ground state, and the screening part is the rest, which is negative where the electrons screen the hole better than at the reference. The final state is the one that an SCF with a closed shell reached, and there are no satellites, widths or intensities. Few atoms lie beside a dilute defect, so a shift doesn't show that its peak could be seen. A small v is a vacancy.", "lab_check": "This method missed its lab check, whose mark was a mean miss of 25%. On 36 shifts of a host's atom with one or two known bonds changed, r²SCAN's mean miss was 0.63 eV, or 56% of the measured shifts' mean size (59% in HSE06 and 52% in PBEsol). Of the 34 that were measured at 0.3 eV or more, it gave 33 the right sign and 1 almost no shift, but it gave the smaller shift of Si–H in silicon the wrong sign. All are lines of O, C, Si, Ge or As, so no metal's line was checked, and none was measured at a lone defect in a bulk crystal. They are of the same bond at a surface, at an interface or in a film, where its strain, screening and charge differ. Our shift was too large in 13 of the 14 where our defect was charged (mostly O–H), and too small in 15 of the 22 where it was neutral. On 6 shifts between two forms of a guest, mostly in heavily doped or implanted samples, r²SCAN's mean miss was 2.55 eV (89%), with every sign right. Most of that miss is from two shifts in SiO₂ between forms of opposite charge, which it made about 2.5 times too large.", "known_error": "In our tests in r²SCAN, a cell about twice as large moved 35 shifts at 16 charged defects by a mean 0.02 eV (1.5% of their mean size) and at most 0.08, and 12 shifts at 6 neutral ones by a mean 0.04 eV (6%) and at most 0.15, at a deep defect in silicon. A cutoff of 600 eV with harder PAW files for the light elements moved 20 shifts by a mean 0.01 eV (0.7%). Like atoms' core levels in the perfect cells differ by up to 0.04 eV, and mostly by under 0.01, so a shift of under 0.1 eV means little. Searching 47 defects again, with three times the random moves, found a state that was over 0.1 eV lower at 5 of their 154 stable charges (3%), all in oxides.", "notes": ["Ta's own line isn't given, as this defect is the reference for Ta's other forms in this crystal."], "lines": [{"line": "Te 3d", "atom": "Te5", "which": "the Te whose bonds the defect changes most, or one of several such, which is on or near a site of its own, 2.6 Å from the nearest part of the defect", "neighbours_in_r²SCAN": "1 Ta at 2.64 Å and 3 Cd at 3.08 Å", "Bader_charge_in_r²SCAN_e": -0.64, "against": "the line of Te in the perfect crystal", "note": "With the hole the far atoms feel only part of the charge that they do of a hole in the perfect crystal (66% in PBEsol). So some charge may have fallen towards that hole, or another final state may lie close by, and this shift is less sure.", "shift_eV": {"r²SCAN": 1.16, "HSE06": 1.24, "PBEsol": 1.02}, "agreement_between_methods": "The three methods agree on the sign. They span 0.22 eV, or 19% of their mean size.", "parts_in_r²SCAN_eV": {"initial_state": 1.21, "screening": -0.05}, "alignment_and_images_included_in_r²SCAN_eV": 0.55, "reference_sites_in_r²SCAN": [{"neighbours": "4 Cd at 2.84 Å", "Bader_charge_e": -0.6}]}, {"line": "Cd 3d", "atom": "Cd16", "which": "of the Cd at and around the defect, the one with the largest initial-state shift, which is on or near a site of its own, 4.8 Å from the nearest part of the defect", "neighbours_in_r²SCAN": "4 Te at 2.80 to 3.10 Å", "Bader_charge_in_r²SCAN_e": 0.6, "against": "the line of Cd in the perfect crystal", "shift_eV": {"r²SCAN": 0.83, "HSE06": 0.87, "PBEsol": 0.77}, "agreement_between_methods": "The three methods agree on the sign. They span 0.10 eV, or 12% of their mean size.", "parts_in_r²SCAN_eV": {"initial_state": 0.85, "screening": -0.02}, "alignment_and_images_included_in_r²SCAN_eV": 0.53, "reference_sites_in_r²SCAN": [{"neighbours": "4 Te at 2.84 Å", "Bader_charge_e": 0.6}]}], "structure_in_r²SCAN": {"shape": "One Ta lies on a 4-fold site of Cd, with 4 Te at 2.63 to 2.64 Å.", "largest_force_eV_per_Å": 0.02, "triplet_above_the_closed_shell_at_this_structure_and_k_point_eV": 0.81, "nearest_and_most_shifted_atoms": {"columns": "atom, x, y and z (Å from the defect's middle), Bader charge (e), and initial-state shift (eV; Cd 3d and Te 3d) from its own site in the perfect crystal, or for one of the defect's own atoms from its reference", "rows": ["Ta1 0.000 0.000 0.000 +1.38 –", "Te2 -1.521 1.522 -1.519 -0.64 +1.21", "Te3 -1.529 -1.520 1.519 -0.64 +1.21", "Te4 1.519 -1.521 -1.530 -0.64 +1.21", "Te5 1.521 1.529 1.521 -0.64 +1.21", "Cd6 3.363 -0.113 3.364 +0.60 +0.84", "Cd7 3.364 -3.365 0.112 +0.60 +0.84", "Cd8 0.113 -3.366 3.365 +0.60 +0.84", "Cd9 3.366 3.373 -0.122 +0.60 +0.85", "Cd10 -0.124 3.373 3.368 +0.60 +0.85", "Cd11 3.368 0.121 -3.375 +0.60 +0.85", "Cd12 -3.377 0.122 3.368 +0.60 +0.85", "Cd13 -0.123 -3.370 -3.376 +0.60 +0.85", "Cd14 -3.379 -3.373 -0.125 +0.60 +0.85", "Cd15 -3.379 3.376 0.118 +0.60 +0.85", "Cd16 -3.379 -0.119 -3.378 +0.60 +0.85"]}, "primitive_cell_Å": ["3.2787 -3.2787 0.0000", "-3.2787 0.0000 -3.2787", "3.2787 3.2787 0.0000"], "supercell_matrix": [[-3, -6, -3], [-3, 0, 3], [-3, 0, -3]], "nearest_image_Å": 19.7}, "run_times": ["r²SCAN relaxation in VASP, with core levels and a triplet's single point (216 atoms): 4,625 s on 16 vCPUs (AMD EPYC).", "r²SCAN relaxation of the perfect cell in VASP, with core levels (216 atoms): 1,719 s on 16 vCPUs (AMD EPYC).", "r²SCAN single point in VASP, and its Bader charges in critic2, 2 runs (216 atoms): 1,632 to 2,111 s each on 16 vCPUs (AMD EPYC, Intel Xeon).", "r²SCAN single points without a core hole and with each, in VASP, from a semilocal warm-up, 3 runs (216 atoms): 1,744 to 4,147 s each on 16 vCPUs (Intel Xeon).", "HSE06 single point without a core hole, in VASP, from a semilocal warm-up, 2 runs (216 atoms): 5,432 to 6,125 s each on 16 vCPUs (Intel Xeon).", "HSE06 single point with a core hole, in VASP, from a semilocal warm-up, 4 runs (216 atoms): 4,794 to 8,454 s each on 16 vCPUs (AMD EPYC, Intel Xeon).", "PBEsol single points without a core hole and with each, in VASP, from a semilocal warm-up, 3 runs (216 atoms): 1,318 to 2,204 s each on 16 vCPUs (AMD EPYC, Intel Xeon).", "PBEsol single point without a core hole, in VASP, from a semilocal warm-up (216 atoms): 646 s on 16 vCPUs (Intel Xeon)."]}